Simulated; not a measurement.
{"subject": "a clean grain boundary", "material": "Zr (hcp)", "boundary": "(22-41)[1-100] symmetric tilt boundary", "method": "Plane-wave PAW DFT in our DFT code, at 0 K, without vibrations or spin–orbit coupling. The cell is a periodic bicrystal of 62 atoms, with two equivalent boundaries about 12 Å apart. r²SCAN relaxed its atoms (to 0.01 eV/Å, from a shaken start in place of the program's test for saddles) and its third vector, with the other two held at r²SCAN's bulk lattice. The boundary's energy is the bicrystal's excess over the perfect crystal, on the same k-points in the plane. The work of separation is the energy to part one boundary into two faces in the same repeat, so it has no plastic work and no larger reconstruction. The faces are as the cut leaves them, and may keep part of the boundary. r²SCAN relaxed the faces on a coarser mesh, and their energy is on the bicrystal's. The values in PBEsol and RPBE are single points on r²SCAN's structures, scaled evenly to each method's own bulk volume. The bicrystal's mesh has 64 k-points, a Gaussian smearing of 0.15 eV is extrapolated to none, and the smooth cutoff's middle is 450 eV in r²SCAN, 450 eV in PBEsol and 450 eV in RPBE. The search for lower electronic states was on for these energies.", "search": "Potentials only proposed the structures. 3,429 trials, many with annealing, varied the grains' slide and the boundary's number of atoms, in repeats of up to 2 coincidence cells. Most ran on the learned potential NEP89, and the learned potential PET-MAD ranked the best. The first two searches, which were independent, ended on the same energy. r²SCAN relaxed 5 candidates, and this is the lowest that ended soundly, or the simplest within 0.003 J/m² plus 0.7% of it. The cut is the weakest that the potential found among 50 flat and wavy ones, with the two weakest compared in r²SCAN.", "lab_check": "This sort missed its lab check, of clean boundaries in metals. The median of three of our higher-energy boundaries stood for a polycrystal. The energies were measured hot, and ours are at 0 K. Works of separation are unchecked.", "our_tests": "These are of samples from all our crystals. Of 62 boundaries searched again, about three times as long and from other seeds, 4 fell by 3 to 5% in energy and no other by over 1%. In 30, grains 1.7 times as thick changed the energy by 1.3% on average (at most 6.5%), and the excess volume by 0.03 Å (10% of its mean). Relaxing 13 again, with no symmetry and the program's own tolerances and test for saddles, left 12 within 0.5%, while one grain of the other transformed. On six, VASP's r²SCAN was within 3% of our DFT code's in the work of separation, and in the energy within 4%, or 0.003 J/m² for a twin of 0.02.", "doubts": ["In our r²SCAN single points the ω phase lies about 15 meV an atom below hcp, so an ω-like core would be favoured.", "Some of these results are doubtful; see the notes after them."], "geometry": {"relation": "The upper grain is the lower one turned by 180° about the boundary's normal.", "disorientation_deg": 18, "lower_grain's_directions": {"x": "[1-100]", "y": "[1 1 -2 -12]"}, "r²SCAN_lattice_constants_A": [3.245, 3.245, 5.154], "in_series": ["symmetric tilt about [1-100], at 162° (the tilt angle, which is 0° on (0001))", "twins by 180° about the boundary's normal"]}, "boundary_energy_J_m2": {"r²SCAN": 0.556, "PBEsol": 0.511, "RPBE": 0.532}, "work_of_separation_J_m2": {"r²SCAN": 3.04, "PBEsol": 3.26, "RPBE": 2.64}, "agreement": "The methods agree on the sign of the boundary's energy, and span 8% of r²SCAN's value. The methods agree on the sign of the work of separation, and span 20% of r²SCAN's value.", "r²SCAN_plain_faces": {"about": "r²SCAN relaxed the perfect crystal's slab, 14 Å thick or more and in its smallest repeat, at the flat cut on this plane that the potential found weakest. Where the grains' planes differ, it's the mean of their two slabs. The work to those faces is the work of that cleaving less the boundary's energy.", "work_of_cleaving_the_perfect_crystal_J_m2": 3.6, "work_of_separation_to_those_faces_J_m2": 3.04}, "r²SCAN_form": {"about": "A bond joins atoms within 3.9 Å. An atom is disturbed if its nearest shells, of twelve or more atoms, lie, as a root mean square, over a tenth of the shortest bond from their places in either grain. A hole's radius is the distance from its middle to the nearest nucleus. Counts are for one boundary.", "excess_volume_A3_per_A2": 0.07, "repeat_in_coincidence_cells": 1, "repeat's_area_A2": 58.7, "the_boundary's_plane_is": "no mirror or glide plane", "disturbed_atoms_per_nm2": 27.3, "net_bonds_missing_per_nm2": 0.0, "bonds_cut_in_separation_per_nm2": 39.2, "shortest_distances_A": {"bicrystal": {"Zr–Zr": 2.68}, "bulk": {"Zr–Zr": 3.19}}, "roomiest_hole's_radius_A": {"bicrystal": 2.47, "bulk": 2.27}}, "r²SCAN_sites": {"about": "The 12 most disturbed of the boundary's unlike sites, and then the bulk's.", "columns": ["element", "height_over_the_boundary_A", "in_each_repeat", "bonds", "shortest_bond_A", "mean_bond_A", "voronoi_volume_A3"], "rows": [["Zr", 0.39, 1, 11, 2.68, 3.17, 22.3], ["Zr", -1.8, 1, 12, 2.68, 3.27, 24.0], ["Zr", 0.81, 1, 11, 2.98, 3.14, 22.0], ["Zr", 1.32, 1, 13, 2.86, 3.33, 24.6], ["Zr", -0.91, 1, 13, 3.04, 3.39, 26.3], ["Zr", -0.72, 1, 12, 2.99, 3.19, 23.1], ["Zr", 0.62, 1, 12, 3.02, 3.25, 23.8], ["Zr", 0.83, 1, 13, 3.08, 3.35, 25.4], ["Zr", -3.34, 1, 11, 3.0, 3.2, 24.1], ["Zr", -2.11, 1, 12, 3.06, 3.24, 24.2], ["Zr", 2.24, 1, 12, 2.99, 3.16, 22.0], ["Zr", -1.07, 1, 12, 2.99, 3.25, 24.1], ["Zr", "bulk", null, 12, 3.19, 3.22, 23.5]]}, "r²SCAN_other_forms": [{"repeat_in_coincidence_cells": 1, "boundary_energy_J_m2": 0.58, "excess_volume_A3_per_A2": 0.1}, {"repeat_in_coincidence_cells": 1, "boundary_energy_J_m2": 0.58, "excess_volume_A3_per_A2": 0.04}], "r²SCAN_structure": {"about": "The relaxed bicrystal, in Cartesian Å. One boundary lies at z = 12.49, and the other at about 0.", "cell": [[5.621, 0.0, 0.0], [-2.81, 10.435, 0.0], [0.0, 0.0, 24.982]], "atoms": ["Zr 2.68 2.83 0.39", "Zr -1.09 8.16 0.62", "Zr 3.69 0.01 0.81", "Zr 1.26 5.70 0.83", "Zr -0.25 3.07 1.32", "Zr 1.09 0.50 2.24", "Zr 2.11 8.30 2.48", "Zr 4.08 5.70 2.51", "Zr 2.12 3.30 3.31", "Zr 3.95 0.85 3.68", "Zr -0.68 8.54 3.84", "Zr 1.22 6.02 4.28", "Zr -0.61 3.54 4.83", "Zr 1.14 0.87 5.28", "Zr 2.03 8.84 5.55", "Zr -1.59 6.29 5.88", "Zr 2.13 3.78 6.41", "Zr 3.95 1.28 6.80", "Zr -0.70 9.06 7.18", "Zr 1.23 6.55 7.52", "Zr -0.65 4.05 8.11", "Zr 1.15 1.45 8.38", "Zr 2.09 9.39 8.70", "Zr -1.58 6.78 9.15", "Zr 2.13 4.24 9.55", "Zr 3.88 1.72 10.00", "Zr -0.73 9.51 10.38", "Zr 1.47 6.81 10.69", "Zr 0.97 2.11 11.42", "Zr -1.17 4.85 11.58", "Zr 2.08 9.82 11.77", "Zr 0.13 7.60 12.88", "Zr 3.90 2.28 13.11", "Zr -0.88 10.42 13.30", "Zr 1.55 4.73 13.32", "Zr 3.06 7.36 13.81", "Zr 1.73 9.94 14.73", "Zr 0.70 2.13 14.97", "Zr -1.27 4.74 15.00", "Zr 0.69 7.13 15.80", "Zr -1.14 9.59 16.17", "Zr 3.49 1.90 16.33", "Zr 1.59 4.41 16.77", "Zr 3.42 6.90 17.32", "Zr 1.67 9.56 17.77", "Zr 0.78 1.59 18.04", "Zr 4.40 4.14 18.38", "Zr 0.68 6.65 18.90", "Zr -1.14 9.15 19.29", "Zr 3.51 1.37 19.67", "Zr 1.58 3.89 20.01", "Zr 3.46 6.38 20.60", "Zr 1.66 8.99 20.88", "Zr 0.72 1.04 21.19", "Zr 4.39 3.65 21.64", "Zr 0.68 6.19 22.04", "Zr -1.07 8.72 22.49", "Zr 3.54 0.92 22.87", "Zr 1.34 3.63 23.18", "Zr 1.84 8.33 23.91", "Zr 3.98 5.59 24.08", "Zr 0.73 0.61 24.26"]}, "notes_on_the_results": {"doubts": ["The grains are distorted even in their middles (an atom's neighbours lie up to 0.18 Å from their places), so the two boundaries interact. ", "Its other forms may differ from it only in their grains' thickness.", "52% of the cell's atoms fit neither grain, so this is a wide layer, perhaps of another phase, whose energy needn't be a sharp boundary's and may depend on the cell.", "In r²SCAN and RPBE the cleaved cell is spin-polarised."]}, "run_times": ["search for the boundary's low forms, on the learned potential NEP89 (in LAMMPS) and the learned potential PET-MAD, 2 runs: 299 to 696 s each on 16 vCPUs (Intel Xeon).", "r²SCAN relaxation of the bulk, in our DFT code (2 atoms): 30 s on 16 vCPUs (AMD EPYC).", "r²SCAN relaxation of one form of the boundary, with single points of it and of the perfect crystal, in our DFT code, 4 runs (62 to 68 atoms): 396 to 734 s each on 16 vCPUs (AMD EPYC, Intel Xeon).", "r²SCAN relaxation of one form of the boundary, with single points of it and of the perfect crystal, in our DFT code (132 atoms): 648 s on 32 vCPUs (Intel Xeon).", "r²SCAN single points of the bicrystal and the perfect crystal, in our DFT code, 3 runs (62 to 68 atoms): 45 to 64 s each on one H100.", "search for the weakest cut, on the learned potential PET-MAD (62 atoms): 68 s on 16 vCPUs (Intel Xeon).", "r²SCAN relaxation and single point of the cleaved cell, in our DFT code, 3 runs (36 to 62 atoms): 81 to 178 s each on one H100.", "PBEsol relaxation of the bulk, in our DFT code (2 atoms): 18 s on 16 vCPUs (AMD EPYC).", "PBEsol single points of the bicrystal and the perfect crystal, in our DFT code (62 atoms): 22 s on one H100.", "PBEsol single point of the cleaved cell, in our DFT code (62 atoms): 31 s on one H100.", "RPBE relaxation of the bulk, in our DFT code (2 atoms): 19 s on 16 vCPUs (AMD EPYC).", "RPBE single points of the bicrystal and the perfect crystal, in our DFT code (62 atoms): 33 s on one H100.", "RPBE single point of the cleaved cell, in our DFT code (62 atoms): 33 s on one H100.", "search for the perfect crystal's weakest flat cut, on the learned potential PET-MAD (36 atoms): 24 s on 8 vCPUs (AMD EPYC)."]}